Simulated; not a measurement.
{"formula": "Bi2CuSnSe5", "space_group": "Cmc2_1", "property": "Mössbauer parameters", "of": {"nucleus": "119Sn"}, "method": {"name": "r²SCAN+rVV10", "program": "dft", "known_error": "In our tests its isomer shifts missed 27 measured ones by 0.12 mm/s on average, and its splittings were typically a quarter off, and too large for tin(II)."}, "notes": ["The parameters are for atoms at rest. Velocities are for the γ ray of 23.87 keV. The splitting has the sign of eQVzz, for the excited level's tabulated quadrupole moment Q of −132 mb (Stone, IAEA, INDC(NDS)-0833, 2021).", "The isomer shift is against CaSnO₃ or SnO₂, from the density at the nucleus by a straight line that is fitted to the measured shifts of 27 sites. How well it ranks similar crystals hasn't been tested.", "Spin–orbit coupling is left out, which can move the gradients at and beside Bi and Sn. In our tests it moved some heavy elements' by next to nothing, and Bi's in Bi₂Se₃ by over half.", "The remaining notes are on the crystal's structure and ground state.", "r²SCAN+rVV10 puts Cu's and Ag's filled d levels too high, so such a compound's gap is typically 0.6 to 1.1 eV too narrow, and can close."], "caution": "The crystal's structure or ground state is in some doubt; see the notes after the results.", "structure": {"cell": {"a": 4.035, "b": 17.877, "c": 12.847}, "sites": [["Bi", "4a", 0, 0.0968, 0], ["Bi", "4a", 0, 0.1426, 0.4282], ["Cu", "4a", 0, 0.496, 0.7296], ["Sn", "4a", 0, 0.1998, 0.7335], ["Se", "4a", 0, 0.0492, 0.7935], ["Se", "4a", 0, 0.2874, 0.0868], ["Se", "4a", 0, 0.2951, 0.3934], ["Se", "4a", 0, 0.3639, 0.7722], ["Se", "4a", 0, 0.492, 0.0439]], "relaxed_in": "r²SCAN+rVV10", "starting_structure": "a calculated one from the Alexandria database"}, "values": {"sites": {"Sn": {"isomer_shift_mm_per_s": 2.82, "quadrupole_splitting_mm_per_s": -0.28, "Vzz_1e21_V_per_m2": 3.31, "asymmetry": 0.19, "Vzz_axis": "at 78° to its shortest bond (to Se)"}}}, "ground_state": {"method": "r²SCAN+rVV10", "program": "dft", "energy_above_hull_meV_per_atom": 62, "magnetic_order": "none"}, "notes_on_the_results": {"notes": ["By Löwdin's projections, Sn's valence shell holds 1.64 s and 1.90 p electrons, of which the p orbital along the axis of Vzz holds 0.63 electrons, and the two across it 0.64 each on average. These counts move charge from anions to cations, so they compare only between sites with like neighbours, and to about 0.03 electron. In our tests an imbalance of under 0.2 electron followed the gradient poorly. In a few test crystals an s electron was worth about +3.6 mm/s of shift, and a p electron −0.4.", "The remaining notes are on the crystal's structure and ground state.", "The crystal's relaxation moved far from the starting structure."]}, "run_times": {"this_property": ["r²SCAN+rVV10 single point with electric field gradients, 2 runs (18 atoms): 47 s (432 k-points) and 48 s (192 k-points) on 16 vCPUs (AMD EPYC).", "r²SCAN+rVV10 single point (18 atoms, 192 k-points): 52 s on 16 vCPUs (AMD EPYC).", "Together these used 39 vCPU-minutes."]}}